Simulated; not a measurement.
{"formula": "MnAuSn2", "space_group": "P-3m1", "property": "plasma frequency and Fermi velocity", "method": {"name": "r²SCAN", "program": "The DFT code and BoltzTraP2 26.3.1", "known_error": "In our tests on 28 metals, its plasma frequencies missed the measured ones by 13% in the median and were mostly too high, most of all in the magnets Fe and FeSn, at 1.7 and 2.6 times the measured."}, "notes": ["BoltzTraP2 interpolated the bands from 303 irreducible k-points. The sums over the Fermi surface are at 300 K, without spin–orbit coupling. The plasma frequency is Drude's, unscreened. All electrons are taken to have one mean free path λ, which isn't calculated. Correlations that make electrons heavier are left out.", "These are the figures of the magnetic order that is given, and can change much with that order.", "The remaining notes are on the crystal's structure and ground state.", "r²SCAN puts grey tin, the reference for Sn, about 0.1 eV per atom too far below white tin, the metal (against the real difference in Mehl et al., arXiv:2010.07168). So a metal's formation energy can be about 0.1 eV too high for each Sn atom, as our fit to measured intermetallics also finds, with a wide scatter. That changes its energy above the hull only where elemental Sn is a competing phase.", "r²SCAN can give a metal moments that are too large, or that the real one lacks, and can choose the wrong order."], "values": {"plasma_frequency_eV": 4.99, "rms_fermi_velocity_1e5_m_per_s": 7.54, "resistivity_times_mean_free_path_1e-16_ohm_m2": 15.9, "lowest_plasma_frequency_eV": 4.12, "highest_plasma_frequency_eV": 5.37, "resistivity_times_mean_free_path_along_best_axis_1e-16_ohm_m2": 13.9, "resistivity_times_mean_free_path_along_worst_axis_1e-16_ohm_m2": 22.0}, "structure": {"cell": {"a": 4.327, "c": 5.414}, "sites": [["Mn", "1a", 0, 0, 0], ["Au", "1b", 0, 0, 0.5], ["Sn", "2d", "1/3", "2/3", 0.2522]], "relaxed_in": "r²SCAN", "starting_structure": "a guess, made by putting other elements into another crystal's structure, and relaxing or resizing it with learned potentials"}, "ground_state": {"method": "r²SCAN", "program": "dft", "energy_above_hull_meV_per_atom": 84, "magnetic_order": "antiferromagnetic"}, "notes_on_the_results": {"notes": ["The plasma frequency is 5.37 eV in the ab plane and 4.12 along c, with a root mean square of 4.99. On their own k-mesh, these sums have 0.37 states per eV and atom at the Fermi level.", "The resistivity times λ is 13.9 × 10⁻¹⁶ Ω m² in the ab plane and 22.0 along c, with a harmonic mean of 15.9."]}, "run_times": {"this_property": ["r²SCAN single point with band energies, 5 runs (8 atoms, 1,458 k-points, spin-polarised): from 22 s (bands at 68 k-points) to 82 s (bands at 320 k-points) on 16 vCPUs (AMD EPYC), summing to 3.8 min.", "BoltzTraP2, band interpolation and Boltzmann transport, 3 runs (8 atoms): from 13 s (14 bands, 68 irreducible k-points) to 21 s (16 bands, 303 irreducible k-points) on 4 vCPUs (Intel Xeon), summing to 51 s.", "Together these used 63 vCPU-minutes."]}}